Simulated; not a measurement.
{"formula": "Hf4CoCuP2", "space_group": "Pm", "property": "relaxed structure and formation energy", "method": {"name": "r²SCAN", "program": "dft", "known_error": "On magnetic metals in our tests, it missed measured formation enthalpies by 0.08 eV per atom and volumes by 2% on average. Its competing phases and elements may have used any of our builds. Put on one zero, their energies agreed within 0.13 meV per atom in nine of ten, but about one magnetic run in fifty ended in another state."}, "notes": ["A learned potential took the relaxation's first steps, and DFT finished it. No distortion of lower symmetry was looked for, except any that an order of spins or orbitals brings, so the crystal may be unstable against one.", "The values with spin–orbit coupling rest on a further run, with no atom moved and the spins started along c. All the others leave it out.", "The hull is built from a list of measured and predicted phases of these elements, in the same method. Most of those were relaxed by a learned potential and then loosely by DFT, which in a few left the potential's cell as it was.", "In our tests the cohesive energies of 22 transition metals missed by 0.4 eV per atom on average, and a compound carries its elements' errors in proportion.", "The states at the Fermi level are averaged over about 0.1 eV.", "A label such as Hf1 counts that element's sites, in the structure's order.", "Our list of phases has no other structure of this formula, so none was compared.", "r²SCAN puts the magnetic metals Cr, Fe and Co too low in energy beside many of their compounds, so one that has been made can seem unstable, most of all where that element is among its competing phases. In our tests, the formation energies of CoSb, Co₂P, Zr₂Co, HfCo₂, FeGe, FeSi and Cr₃Si lay about 0.1 to 0.2 eV per atom above measured ones, but those of Pt's alloys with Cr or Fe (CrPt₃, FePt, FePt₃ and Fe₃Pt) lay about as far below."], "caution": "Some of these results are doubtful; see the notes after them.", "structure": {"cell": {"a": 5.171, "b": 3.579, "c": 7.445, "beta": 109.33}, "sites": [["Hf", "1a", 0, 0, 0], ["Hf", "1a", 0.4993, 0, 0.4857], ["Hf", "1b", 0.0597, 0.5, 0.6299], ["Hf", "1b", 0.5702, 0.5, 0.1463], ["Co", "1a", 0.9222, 0, 0.3613], ["Cu", "1b", 0.6422, 0.5, 0.7778], ["P", "1a", 0.4188, 0, 0.8588], ["P", "1b", 0.1413, 0.5, 0.2772]], "relaxed_in": "r²SCAN", "before_relaxation": {"source": "a calculated one from the Open Quantum Materials Database", "space_group": "Pm", "cell": {"a": 5.192, "b": 3.601, "c": 7.44, "beta": 109.76}, "sites": [["Hf", "1a", 0, 0, 0], ["Hf", "1a", 0.4972, 0, 0.4866], ["Hf", "1b", 0.0541, 0.5, 0.629], ["Hf", "1b", 0.5692, 0.5, 0.149], ["Co", "1a", 0.9225, 0, 0.3603], ["Cu", "1b", 0.639, 0.5, 0.7791], ["P", "1a", 0.4149, 0, 0.8594], ["P", "1b", 0.1414, 0.5, 0.2771]]}}, "values": {"formation_energy_eV_per_atom": -0.897, "energy_above_hull_meV_per_atom": 16, "cohesive_energy_eV_per_atom": 6.0, "band_gap_eV": 0.0, "states_at_fermi_level_per_eV_per_atom": 0.48, "unenhanced_sommerfeld_coefficient_mJ_per_K2_per_mol_of_atoms": 1.14, "density_g_per_cm3": 11.48, "volume_Å3_per_atom": 16.25, "magnetic_order": "antiferromagnetic", "kind_of_order_is_decided_in_this_method": true, "net_moment_μB_per_formula_unit": 0.0, "formation_energy_with_spin_orbit_eV_per_atom": -0.899, "band_gap_with_spin_orbit_eV": 0.0, "states_at_fermi_level_with_spin_orbit_per_eV_per_atom": 0.48, "dimensions_of_bonding": 3, "is_polar": true, "nearest_neighbours_Å": {"Co–P": 2.31, "Cu–P": 2.32, "Hf–Co": 2.6, "Hf–P": 2.64}, "neighbours": {"Hf1": "4 P (2 at 2.64, 1 at 2.70 and 1 at 2.84 Å), 2 Cu at 2.71 Å, 1 Co at 2.85 Å and 9 Hf at 3.31 to 3.68 Å", "Hf2": "2 Co at 2.64 and 2.82 Å, 3 P (2 at 2.67 and 1 at 2.94 Å), 2 Cu at 2.72 Å and 9 Hf at 3.22 to 3.68 Å", "Hf3": "2 Co at 2.60 Å, 2 Cu at 2.73 and 2.84 Å, 3 P (2 at 2.73 and 1 at 2.79 Å) and 9 Hf at 3.27 to 3.65 Å", "Hf4": "2 Co at 2.67 Å, 4 P (3 at 2.70 and 1 at 2.79 Å), 1 Cu at 2.89 Å and 9 Hf at 3.22 to 3.65 Å", "Co": "2 P at 2.31 Å (101° apart) and 7 Hf at 2.60 to 2.85 Å", "Cu": "2 P at 2.32 Å (101° apart) and 7 Hf at 2.71 to 2.89 Å", "P1": "2 Cu at 2.32 Å (101° apart) and 7 Hf at 2.70 to 2.94 Å", "P2": "2 Co at 2.31 Å (101° apart) and 7 Hf at 2.64 to 2.79 Å"}, "shortest_distances_of_other_pairs_Å": {"Co–Co": 3.58, "Cu–Cu": 3.58}, "lowest_mixture_of_other_formulas": [{"formula": "Hf5CoP3", "space_group": "Pnma", "share_of_atoms": 0.75, "formation_energy_eV_per_atom": -1.133, "structure_is_from": "the Materials Project"}, {"formula": "Hf2Cu7", "space_group": "C2/m", "share_of_atoms": 0.142, "formation_energy_eV_per_atom": -0.168, "structure_is_by_analogy": true}, {"formula": "HfCo", "space_group": "Pm-3m", "share_of_atoms": 0.083, "formation_energy_eV_per_atom": -0.412, "structure_is_from": "the Materials Project"}, {"formula": "Hf7Cu10", "space_group": "Cmce", "share_of_atoms": 0.024, "formation_energy_eV_per_atom": -0.19, "structure_is_from": "the Materials Project"}], "energy_above_that_mixture_meV_per_atom": 16}, "notes_on_the_results": {"notes": ["Through their 4 P, Hf1 and Hf4 each share edges with 5 Hf, and corners with 14 Hf (Hf–P–Hf 74 to 153°). Through their 3 P, Hf2 and Hf3 each share edges with 3 Hf, and corners with 12 Hf (Hf–P–Hf 74 to 153°). That count leaves out Co and Cu.", "The formation energy is relative to hcp Hf, ferromagnetic fcc Co (lower in r²SCAN than its usual form), fcc Cu and black P (measured enthalpies usually start from red P or else from white P, which lies higher).", "DFT often gives a metal weak moments that the real one lacks, so this one's may not be real."]}, "run_times": {"relaxation_and_ground_state": ["The learned potential PET-OMat, first guess at the structure, which DFT may not use (8 atoms): 9 s on 4 vCPUs (AMD EPYC).", "r²SCAN single point, 10 runs (8 atoms): from 19 s (288 k-points, light settings) to 68 s (240 k-points, spin-polarised, light settings) on 4 vCPUs (AMD EPYC), summing to 5.0 min.", "r²SCAN single point, 12 runs: from 19 s (8 atoms, 672 k-points) to 5.4 min (32 atoms, 192 k-points, spin-polarised) on 16 vCPUs (AMD EPYC), summing to 13 min.", "r²SCAN relaxation, 4 runs: from 23 s (8 atoms, 288 k-points, 5 steps) to 5.4 min (32 atoms, 96 k-points, spin-polarised, 5 steps) on 16 vCPUs, summing to 8.1 min.", "r²SCAN single point with band energies (16 atoms, 384 k-points, bands at 298 k-points, spin-polarised): 3.2 min on 16 vCPUs (AMD EPYC).", "r²SCAN single point with density of states (16 atoms, 72 k-points, 576-point k-mesh for the density of states, spin-polarised): 77 s on 16 vCPUs (AMD EPYC).", "r²SCAN+SOC single point with density of states (16 atoms, 72 k-points, 576-point k-mesh for the density of states): 2.9 min on 16 vCPUs (AMD EPYC).", "Together these used 8.0 vCPU-hours."]}}